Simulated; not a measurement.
{"formula": "NaNi2S3", "space_group": "P-3m1", "property": "effective masses", "method": {"name": "r²SCAN without spin–orbit coupling or phonons, as the bare bands' conductivity masses, averaged over each edge's carriers at 300 K", "program": "The DFT code and BoltzTraP2 26.3.1"}, "notes": ["A carrier's mass is the harmonic mean over directions.", "The distance to the next band is the least at one k-point, among the states within 0.1 eV of the edge.", "Values are capped at 50 mₑ. A heavier mass is only rough, and the interpolation's noise can make it far too light."], "caution": "Some of these results are doubtful; see the notes after them.", "values": {"electron_mass_mₑ": 0.58, "electron_masses_by_direction_mₑ": {"in the ab plane": 0.39, "along c": "over 50"}, "electron_density_of_states_mass_mₑ": 3.8, "effective_density_of_conduction_states_at_300_K_per_cm3": 1.8e+20, "conduction_bottom_at": "M", "distance_to_the_next_conduction_band_eV": 0.79, "hole_mass_mₑ": 3.7, "hole_masses_by_direction_mₑ": {"in the ab plane": 4.0, "along c": 3.3}, "hole_density_of_states_mass_mₑ": 4.7, "effective_density_of_valence_states_at_300_K_per_cm3": 2.5e+20, "valence_top_at": "K", "distance_to_the_next_valence_band_eV": 0.02}, "structure": {"cell": {"a": 6.59, "c": 5.814}, "sites": [["Na", "2d", "1/3", "2/3", 0.4125], ["Ni", "1a", 0, 0, 0], ["Ni", "3e", 0.5, 0, 0], ["S", "6i", 0.1714, 0.8286, 0.8067]], "relaxed_in": "r²SCAN", "starting_structure": "a calculated one from the Alexandria database"}, "ground_state": {"method": "r²SCAN", "program": "dft", "energy_above_hull_meV_per_atom": 21, "magnetic_order": "none"}, "notes_on_the_results": {"notes": ["Electrons, whose edge lies at M: 0.39 mₑ in the ab plane and 65 along c, with a harmonic mean of 0.58. Their density-of-states mass, with all bands and valleys, is 3.77 mₑ. At the edge's own wavevector, the next band lies 1.03 eV higher. Among the states within 0.1 eV of the edge, that vertical distance falls to about 0.79 eV.", "The gap of these bands, 0.54 eV, is well under HSE06's with spin–orbit coupling, 0.96, but HSE06 can overstate the gaps of such compounds, so either may be the nearer.", "The remaining notes are on the crystal's structure and ground state.", "At its size, the gap in r²SCAN is typically 20 to 40% too narrow, by our tests, and can be under half the real one."], "on_the_method": {"known_error": "We have no test on bands as narrow as its holes', whose masses depend strongly on the functional, and whose real carriers often hop as small polarons."}}, "run_times": {"this_property": ["r²SCAN single point with band energies, 2 runs (12 atoms, 150 k-points): 11 s (bands at 1 k-point) and 19 s (bands at 42 k-points) on 4 vCPUs (Intel Xeon).", "r²SCAN single point with band energies, 5 runs (12 atoms, 150 k-points): from 7 s (bands at 229 k-points) to 17 s (bands at 320 k-points) on 16 vCPUs, summing to 53 s.", "BoltzTraP2, band interpolation and Boltzmann transport (12 atoms, 8 bands, 741 irreducible k-points): 27 s on 4 vCPUs (AMD EPYC).", "Together these used 18 vCPU-minutes."]}}